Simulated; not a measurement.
{"formula": "LaMnSi2", "space_group": "Cmcm", "property": "magnetocrystalline anisotropy and orbital moments", "method": {"name": "r²SCAN with spin–orbit coupling, in the projected form, by second variation, summed by tetrahedra", "program": "dft", "known_error": "On 20 ferromagnetic metals in our tests, given their measured structures and orders, it had the measured easy direction for 16 and the anisotropy constant within a factor of two for 10, but another order can reverse its sign. r²SCAN has no unique form for spins that can tilt. On 60 random magnets with small cells, in the DFT code but with smearing, older PAW data and coarser k-meshes, the spin–orbit part in its multicollinear form, which we trust less, differed from the projected form's by a median of 21%, and had the other sign for 6. In the projected form, second variation came within 10% of self-consistent runs for 56 of the 58 of those that had both."}, "notes": ["In the calculated order, spins are opposed in all of the Mn–Mn pairs at 2.98 Å and in none at 4.16 Å. The real crystal's pattern can be another.", "The anisotropy is for 0 K, and includes the dipolar energy. We haven't tested the orbital moments against measurements.", "The remaining notes are on the crystal's structure and ground state.", "r²SCAN can give a metal moments that are too large, or that the real one lacks, and can choose the wrong order."], "structure": {"cell": {"a": 4.267, "b": 17.693, "c": 4.159}, "sites": [["La", "4c", 0, 0.0995, 0.25], ["Mn", "4c", 0, 0.7508, 0.25], ["Si", "4c", 0, 0.3272, 0.25], ["Si", "4c", 0, 0.4668, 0.25]], "relaxed_in": "r²SCAN", "starting_structure": "a measured one from the Crystallography Open Database"}, "values": {"anisotropy_constant_MJ_per_m3": 0.46, "anisotropy_energy_meV_per_magnetic_atom": 0.23, "easy_axis": "b", "hard_axis": "c", "direction_is_clear_of_the_k_point_error": true, "orbital_moments_μB": {"spins along b": {"La": -0.001, "Mn": 0.008}, "spins along a": {"La": -0.006, "Mn": 0.013}}}, "ground_state": {"method": "r²SCAN", "program": "dft", "energy_above_hull_meV_per_atom": 0, "magnetic_order": "antiferromagnetic"}, "notes_on_the_results": {"notes": ["Spin–orbit coupling is added to the collinear state by second variation. In r²SCAN the spin moments within atomic spheres are La ±0.03, Mn ±3.51 μB.", "The easiest direction is b. Spins along a cost 0.226 meV per magnetic atom more, and along c, the hardest, 0.263. The barrier between the first two is K = 0.46 MJ/m³, to within about 0.01 from the k-points and how they are summed.", "In meV per magnetic atom, the energy along a less that along b is made of +0.178 from spin–orbit coupling in second variation with smearing, −0.007 from removing the smearing and +0.055 from the dipolar fields between the atoms (without a sample's shape). Half the change in each element's spin–orbit energy is La +0.109, Mn +0.056, Si +0.009. That splits what two elements cause together equally between them, and would add up to the first part if second order were exact.", "Orbital moments are means over a site's atoms, projected on orthogonalised (Löwdin) atomic orbitals, in second variation, and positive where parallel to the atom's spin.", "The dipolar part is summed over the spin density of the run without spin–orbit coupling. It leaves out each atom's field on itself, taking an atom to be all the points that lie nearest to it. With touching spheres as the atoms, it would be +0.053 meV per magnetic atom, in place of +0.055.", "In its projected form, r²SCAN sees the spin density only along the direction that is being tested, so a tilt of the spins away from that direction has no exchange field.", "The finest k-mesh has 1,344 points. The directions' energies are summed on it by tetrahedra, which have no smearing but converge more slowly with the k-mesh. The density, the spin and orbital moments and the elements' shares have a Gaussian smearing of 0.1 eV. The PAW data and the cutoff, of 528 eV, are the defaults of the DFT code."]}, "run_times": {"this_property": ["r²SCAN single point (16 atoms, 168 k-points, spin-polarised): 55 s on 8 vCPUs (Intel Xeon).", "NumPy and SciPy, dipolar sum over the spin density: 11 s on 8 vCPUs (Intel Xeon).", "r²SCAN single point with force-theorem magnetic anisotropy, continued from the converged state (16 atoms, 168 k-points, 1,344-point k-mesh for the non-self-consistent bands, spin-polarised): 8.9 min on 8 vCPUs (Intel Xeon).", "Together these used 80 vCPU-minutes."]}}